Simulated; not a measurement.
{"formula": "NdMo6Se8", "space_group": "R-3", "property": "electric field gradients and quadrupole couplings", "method": {"name": "r²SCAN", "program": "our DFT code", "known_error": "In our tests on 74 crystals, 83 quadrupole couplings of various elements lay typically 10% from the measured ones, and within 25% four times in five, though small ones can be far off."}, "notes": ["The gradients are for atoms at rest. Vzz is the tensor's principal value of largest size. A coupling is the size of eQVzz/h, for the isotope's tabulated quadrupole moment Q (Stone, IAEA, INDC(NDS)-0833, 2021). A site's number counts its element's sites in the structure's order.", "In our tests on five metals of lanthanides with 4f in the core, each relaxed in both codes, our DFT code's and VASP's gradients at atoms other than the lanthanide and Pt differed by up to a quarter, and small ones and their asymmetries by more.", "Any hyperfine field from the 4f moments of Nd is left out.", "The remaining notes are on the crystal's structure and ground state.", "Nd is calculated as trivalent, with its 4f electrons held in the core, so their moment and levels are left out. Its PAW file is pslibrary's, regenerated with an added f projector that was set by agreement with VASP."], "caution": "Some of these results are doubtful; see the notes after them.", "structure": {"cell": {"a": 9.544, "c": 11.987}, "sites": [["Nd", "3a", 0, 0, 0], ["Mo", "18f", 0.0156, 0.168, 0.4078], ["Se", "6c", 0, 0, 0.2412], ["Se", "18f", 0.0023, 0.6283, 0.7491]], "relaxed_in": "r²SCAN", "starting_structure": "a calculated one from the Materials Project"}, "values": {"sites": {"Nd": {"Vzz_1e21_V_per_m2": null}, "Mo": {"Vzz_1e21_V_per_m2": -3.36, "asymmetry": 0.64, "Vzz_axis": "at 23° to its shortest bond (to Se)", "isotope": "95Mo", "quadrupole_coupling_size_MHz": 1.79, "highest_NQR_line_MHz": 0.502}, "Se1": {"Vzz_1e21_V_per_m2": 3.37, "asymmetry": 0.0}, "Se2": {"Vzz_1e21_V_per_m2": -8.84, "asymmetry": 0.42}}}, "ground_state": {"method": "r²SCAN", "program": "our DFT code", "energy_above_hull_meV_per_atom": 0, "magnetic_order_without_4f_moments": "none"}, "notes_on_the_results": {"notes": ["In 10²¹ V/m², Vzz comes out as −12.3 (asymmetry 0.00) at Nd. That isn't given as a value, since the 4f electrons are frozen as a round shell, which leaves out their own gradient.", "By Löwdin's projections, Mo's d orbitals hold 5.24 electrons, and dxy + dx²−y² − (dxz + dyz)/2 − dz² is −0.04, with z along the axis of Vzz. These counts move charge from anions to cations, so they compare only between sites with like neighbours, and to about 0.03 electron. A positive imbalance makes Vzz more positive, but uneven p orbitals, which aren't counted, often outweigh it.", "At Se1 and Se2, a coarser mesh of k-points may change the gradient by up to a quarter, or by 0.04 × 10²¹ V/m² where it is small.", "The remaining notes are on the crystal's structure and ground state.", "The ground state's Fermi level lies about 0.2 eV below a gap of about 0.9 eV, with 1 hole between them for every 15 atoms."]}, "run_times": {"this_property": ["Our DFT code, r²SCAN single point with electric field gradients, 2 runs (15 atoms): 12 s (320 k-points) and 21 s (648 k-points) on 16 vCPUs (AMD EPYC).", "Our DFT code, r²SCAN single point (15 atoms, 320 k-points): 24 s on 16 vCPUs (AMD EPYC).", "Together these used 15 vCPU-minutes."]}}